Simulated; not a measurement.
{"formula": "AuTaS2", "space_group": "P-6m2", "property": "Bader charges", "method": {"name": "r²SCAN, with Bader's analysis of the density", "program": "our DFT code", "known_error": "In our tests on over 100 crystals, our DFT code's and VASP's mean charges of an element differed by 0.01 e in the median, and by about 0.3 e at most, in perchlorates, where our DFT code's match a calculation with all the electrons."}, "notes": ["A Bader charge is not an oxidation state: in a salt it's usually smaller, and in an alloy it also counts how the atoms share the space.", "Our own script averages the atoms' charges, and gives any maximum of the density on a bond between two like atoms of a non-metal or metalloid to those atoms.", "Electrons between the atoms, as in an electride, count as an atom's unless the density has a maximum there.", "The values leave out spin–orbit coupling."], "structure": {"cell": {"a": 3.328, "c": 7.744}, "sites": [["Au", "1a", 0, 0, 0], ["Ta", "1d", "1/3", "2/3", 0.5], ["S", "2g", 0, 0, 0.301]], "relaxed_in": "r²SCAN", "starting_structure": "a calculated one, made by putting other elements into a structure from the Materials Project or the Crystallography Open Database and relaxing it with the learned potential PET-OMat"}, "values": {"mean_charges_e": {"Au": 0.17, "Ta": 1.64, "S": -0.9}, "mean_basin_volumes_Å3": {"Au": 23.1, "Ta": 13.2, "S": 19.0}}, "ground_state": {"method": "r²SCAN", "program": "our DFT code", "energy_above_hull_meV_per_atom": 2, "magnetic_order": "none"}, "run_times": {"this_property": ["Our DFT code, r²SCAN single point with Bader charges (4 atoms, 3,600 k-points): 19 s on 4 vCPUs (AMD EPYC)."]}}